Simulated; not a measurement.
{"formula": "Au4In3Sn2Sb", "space_group": "P3m1", "property": "relaxed structure and formation energy", "method": {"name": "r²SCAN", "program": "our DFT code", "known_error": "On alloys and other crystals with few anions or none in our tests, it missed measured formation enthalpies by 0.05 eV per atom and volumes by 1.5% on average. Its competing phases and elements may have used any of our builds. Put on one zero, their energies agreed within 0.13 meV per atom in nine of ten, but about one magnetic run in fifty ended in another state."}, "notes": ["A learned potential took the relaxation's first steps, and DFT finished it. No distortion of lower symmetry was looked for, except any that an order of spins or orbitals brings, so the crystal may be unstable against one.", "The values with spin–orbit coupling rest on a further run, with no atom moved. All the others leave it out. In our tests on six compounds, our DFT code and VASP differed by 0.01 eV per atom on average in the coupling's effect on the formation energy.", "The hull is built from a list of measured and predicted phases of these elements, in the same method. Most of those were relaxed by a learned potential and then loosely by DFT, which in a few left the potential's cell as it was.", "In our tests the cohesive energies of 22 transition metals missed by 0.4 eV per atom on average, and a compound carries its elements' errors in proportion.", "The states at the Fermi level are averaged over about 0.1 eV.", "A label such as Au1 counts that element's sites, in the structure's order.", "Our list of phases has no other structure of this formula, so none was compared.", "r²SCAN puts grey tin, the reference for Sn, about 0.1 eV per atom too far below white tin, the metal (against the real difference in Mehl et al., arXiv:2010.07168). So a metal's formation energy can be about 0.1 eV too high for each Sn atom, as our fit to measured intermetallics also finds, with a wide scatter. That changes its energy above the hull only where elemental Sn is a competing phase."], "structure": {"cell": {"a": 4.545, "c": 13.336}, "sites": [["Au", "1a", 0, 0, 0], ["Au", "1a", 0, 0, 0.2152], ["Au", "1b", "1/3", "2/3", 0.4978], ["Au", "1b", "1/3", "2/3", 0.715], ["In", "1a", 0, 0, 0.4299], ["In", "1a", 0, 0, 0.7864], ["In", "1b", "1/3", "2/3", 0.9275], ["Sn", "1b", "1/3", "2/3", 0.2857], ["Sn", "1c", "2/3", "1/3", 0.0997], ["Sb", "1c", "2/3", "1/3", 0.6088]], "relaxed_in": "r²SCAN", "before_relaxation": {"source": "a calculated one, made by putting other elements into a structure from the Materials Project or the Crystallography Open Database and relaxing it with the learned potential PET-OMat", "space_group": "P3m1", "cell": {"a": 4.611, "c": 13.421}, "sites": [["Au", "1a", 0, 0, 0], ["Au", "1a", 0, 0, 0.2137], ["Au", "1b", "1/3", "2/3", 0.4984], ["Au", "1b", "1/3", "2/3", 0.713], ["In", "1a", 0, 0, 0.4289], ["In", "1a", 0, 0, 0.7863], ["In", "1b", "1/3", "2/3", 0.9266], ["Sn", "1b", "1/3", "2/3", 0.2848], ["Sn", "1c", "2/3", "1/3", 0.1027], ["Sb", "1c", "2/3", "1/3", 0.6073]]}}, "values": {"formation_energy_eV_per_atom": -0.173, "energy_above_hull_meV_per_atom": 48, "cohesive_energy_eV_per_atom": 3.17, "band_gap_eV": 0.0, "states_at_fermi_level_per_eV_per_atom": 0.35, "unenhanced_sommerfeld_coefficient_mJ_per_K2_per_mol_of_atoms": 0.83, "density_g_per_cm3": 10.38, "volume_Å3_per_atom": 23.86, "magnetic_order": "none", "formation_energy_with_spin_orbit_eV_per_atom": -0.183, "band_gap_with_spin_orbit_eV": 0.0, "states_at_fermi_level_with_spin_orbit_per_eV_per_atom": 0.35, "dimensions_of_bonding": 3, "is_polar": true, "nearest_neighbours_Å": {"Au–In": 2.78, "Au–Sn": 2.79, "Au–Sb": 2.98}, "neighbours": {"Au1": "4 In (3 at 2.80 and 1 at 2.85 Å), 1 Au at 2.87 Å and 3 Sn at 2.94 Å", "Au2": "6 Sn (3 at 2.79 and 3 at 3.04 Å), 1 In at 2.86 Å and 1 Au at 2.87 Å", "Au3": "3 In at 2.78 Å, 1 Sn at 2.83 Å, 1 Au at 2.90 Å and 3 Sb at 3.01 Å", "Au4": "4 In (3 at 2.79 and 1 at 2.83 Å), 1 Au at 2.90 Å and 3 Sb at 2.98 Å", "In1": "4 Au (3 at 2.78 and 1 at 2.86 Å), 3 Sn at 3.25 Å and 3 Sb at 3.55 Å", "In2": "4 Au (3 at 2.79 and 1 at 2.85 Å), 3 In at 3.23 Å and 3 Sb at 3.54 Å", "In3": "4 Au (3 at 2.80 and 1 at 2.83 Å), 3 In at 3.23 Å and 3 Sn at 3.49 Å", "Sn1": "4 Au (3 at 2.79 and 1 at 2.83 Å), 3 In at 3.25 Å and 3 Sn at 3.61 Å", "Sn2": "6 Au (3 at 2.94 and 3 at 3.04 Å), 3 In at 3.49 Å and 3 Sn at 3.61 Å", "Sb": "6 Au (3 at 2.98 and 3 at 3.01 Å) and 6 In (3 at 3.54 and 3 at 3.55 Å)"}, "lowest_mixture_of_other_formulas": [{"formula": "Au2InSn", "space_group": "P2_1/m", "share_of_atoms": 0.8, "formation_energy_eV_per_atom": -0.214, "structure_is_from": "Alexandria"}, {"formula": "InSb", "space_group": "F-43m", "share_of_atoms": 0.2, "formation_energy_eV_per_atom": -0.249, "structure_is_from": "the Materials Project"}], "energy_above_that_mixture_meV_per_atom": 48}, "notes_on_the_results": {"notes": ["The formation energy is relative to fcc Au, tetragonal In, grey Sn and rhombohedral Sb.", "No lower state came from starting with parallel spins."]}, "run_times": {"relaxation_and_ground_state": ["The learned potential PET-MAD, first guess at the structure, which DFT may not use (10 atoms): 13 s on 4 vCPUs (AMD EPYC).", "Our DFT code, r²SCAN single point, 5 runs (10 atoms): from 11 s (144 k-points, light settings) to 33 s (484 k-points) on 4 vCPUs (AMD EPYC), summing to 1.7 min.", "Our DFT code, r²SCAN relaxation, 2 runs (10 atoms, 4 steps): 11 s (192 k-points) and 15 s (484 k-points) on 16 vCPUs (AMD EPYC).", "Our DFT code, r²SCAN single point with band energies (10 atoms, 225 k-points, bands at 111 k-points): 16 s on 16 vCPUs (AMD EPYC).", "Our DFT code, r²SCAN single point with density of states (10 atoms, 144 k-points, 1,152-point k-mesh for the density of states): 17 s on 16 vCPUs (AMD EPYC).", "Our DFT code, r²SCAN+SOC single point with density of states (10 atoms, 144 k-points, 1,152-point k-mesh for the density of states): 38 s on 16 vCPUs (AMD EPYC).", "Together these used 33 vCPU-minutes."]}}